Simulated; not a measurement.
{"formula": "BaMoO3", "space_group": "Cm", "property": "refractive index and optical absorption", "method": {"name": "r²SCAN+U by independent particles, moved to HSE06's gap, without excitons, local fields, phonons or spin–orbit coupling", "program": "dft", "known_error": "We have no test on magnets, and in our tests on 54 other crystals with direct gaps over 1.2 eV, it missed the refractive index measured below the gap by 3% on average."}, "notes": ["Those differ slightly, which adds to the error of any difference between the runs, and can by itself fail a check.", "In a magnet one shift for all transitions is crude, and those within an ion's own shell, which colour many such crystals, are missing.", "The onsets share the error of HSE06's gap. In our one test on a magnet of a 4d or 5d metal HSE06's gap was about 2 eV wider than the measured one, and in 44 magnetic insulators of 3d metals it missed by 0.7 eV on average.", "The remaining notes are on the crystal's structure and ground state.", "The gap in r²SCAN+U may be too narrow, but a U on Mo or W can also open a gap in a crystal that is really a metal.", "r²SCAN+U can choose the wrong magnetic order, or give one to a crystal that really has none.", "With a U, an order of the d orbitals can distort a crystal far more than it really does."], "caution": "Some of these results are doubtful; see the notes after them.", "values": {"refractive_index_at_long_wavelengths": 2.55, "electronic_permittivity": 6.5, "refractive_index_at_589_nm": 2.43, "refractive_index_at_589_nm_by_polarisation": {"perpendicular to the bc plane": 2.28, "along b": 2.26, "along c": 2.77}, "birefringence_at_long_wavelengths": 0.372, "birefringence_at_589_nm": 0.519, "abbe_number": null, "onset_of_direct_absorption_at_1_per_μm_eV": 1.16, "onset_above_band_gap_eV": 0.21, "onset_of_direct_absorption_at_10_per_μm_eV": 1.5, "direct_absorption_at_589_nm_per_μm": 14, "efficiency_of_an_ideal_solar_cell_0.5_μm_thick_by_direct_absorption_percent": 25.4}, "structure": {"cell": {"a": 10.257, "b": 5.889, "c": 8.019, "beta": 115.58}, "sites": [["Ba", "2a", 0, 0, 0], ["Ba", "2a", 0.2111, 0, 0.6348], ["Ba", "2a", 0.429, 0, 0.2773], ["Mo", "2a", 0.592, 0, 0.7829], ["Mo", "2a", 0.7151, 0, 0.1356], ["Mo", "2a", 0.8324, 0, 0.4936], ["O", "2a", 0.4947, 0, 0.9573], ["O", "2a", 0.7038, 0, 0.6361], ["O", "2a", 0.9329, 0, 0.3142], ["O", "4b", 0.1905, 0.2698, 0.3091], ["O", "4b", 0.234, 0.2636, 0.9662], ["O", "4b", 0.4606, 0.2539, 0.6392]], "relaxed_in": "r²SCAN+U (U = 2.7 eV on Mo)", "starting_structure": "a calculated one from the Open Quantum Materials Database"}, "ground_state": {"method": "r²SCAN+U", "program": "dft", "energy_above_hull_meV_per_atom": 107, "magnetic_order": "antiferromagnetic"}, "notes_on_the_results": {"notes": ["Every transition is moved up by 0.14 eV, which makes the least direct gap 1.16 eV, as in HSE06. The band gap in HSE06 is 0.95 eV, and without phonons nothing is absorbed between the two.", "The transition across r²SCAN+U's least direct gap is weak: its Kane energy 2|p|²/m is 0.13 eV, as a mean over polarisations. No transition at that point up to 3.0 eV higher has a mean Kane energy of 1 eV.", "Some polarisation reaches 1 per μm at 1.16 eV, and at 1.35 eV all of them do, a spread of 0.20 eV. The first polarisation lies along b and the last at 6° from a, 90° apart.", "Up to 8 eV, the mean ε₂, smoothed by 0.1 eV, has peaks of 2.8 at 1.6 eV, 2.9 at 2.1 eV and 2.6 at 3.2 eV.", "Light of 589 nm lies above the direct gap, so the index there is the real part of a complex one, which we haven't tested and which can change fast with the wavelength. The mean index doesn't rise from 656 nm to 486, where it is 2.61 and 2.32, so it has no Abbe number.", "Sunlight (AM1.5G) offers 50.8 mA/cm² above the band gap of 0.95 eV, of which a film 500 nm thick on a mirror, with no reflection at its front, absorbs 41.8 by direct transitions. With only the radiative loss of a perfect absorber with that gap, a film's efficiency would be 25.4%.", "HSE06 can hold up moments and open a false gap in a compound of a 4d or 5d metal that is really a metal, as many ruthenates and molybdates are.", "The remaining notes are on the crystal's structure and ground state.", "The crystal's relaxation began in space group R-3m with 15 atoms in the primitive cell, and didn't keep that symmetry.", "The crystal lies 107 meV per atom above another structure of this formula, one built by analogy with a form of SrMoO₃, in space group P4/mmm.", "Another structure of this formula, one from the Materials Project in space group P4/mmm, lies 87 meV per atom below the crystal.", "A U works against bonds between atoms of Mo or W, and favours moments in their place: in our tests with r²SCAN, it removed the pairs of MoO₂'s measured structure, and took the real La₂Mo₂O₇ from 9 to 67 meV per atom above the hull. This crystal has such bonds, so its energy above the hull is probably too high. Here such atoms have moments and lie near enough to bond, so those moments, the structure and any gap may be false."]}, "run_times": {"this_property": ["HSE06 single point with band energies (30 atoms, 24 k-points, bands at 5 k-points, spin-polarised): 2.9 min on 16 vCPUs (AMD EPYC).", "PBEsol+U single point, 2 runs (30 atoms, 9 k-points, spin-polarised): 17 to 22 s each on 4 vCPUs (AMD EPYC).", "PBEsol+U search for the lowest filling of the orbitals (30 atoms, 9 k-points, spin-polarised, light settings): 2.4 min on 4 vCPUs (AMD EPYC).", "HSE06 single point with band energies (30 atoms, 24 k-points, bands at 5 k-points, spin-polarised): 9.6 min on 32 vCPUs (AMD EPYC).", "r²SCAN+U single point with independent-particle optics, 2 runs (30 atoms, 108 k-points, spin-polarised): 3.2 min (1 k-point for the optics, 99 empty bands) and 53 min (153 empty bands, k·p interpolation between the k-points) on 16 vCPUs (AMD EPYC).", "Together these used 21 vCPU-hours."]}}